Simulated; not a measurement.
{"formula": "Ga2Se3", "space_group": "Imm2", "property": "orbital make-up of the electronic states", "method": {"name": "r²SCAN+rVV10, with Löwdin's projections of the states", "program": "our DFT code", "known_error": "In our tests on 61 crystals, our DFT code and VASP agreed within 0.05 eV on a centre and 1 point on a share nine times in ten, but another choice of orbitals often changes a share by 10 to 60% of itself, and typically moves a centre by 0.1 eV, or by 0.3 for an early metal's d and 0.7 for a metal's p."}, "notes": ["Our DFT code projects the states on free atoms' orbitals, made orthogonal by Löwdin's method, and our own script averages over energy, so counts and shares are approximate.", "A shell's centre is the mean energy of the middle 80% of its filled states, over all its element's atoms, and its marks are the means around their 10% and 90% points. Its count includes its share of the bonds, so a formally empty shell has one too.", "Energies are from the valence-band top, and states are counted down to −17 eV. A shell may have gaps between its marks, so its centre is a mean and needn't be a level. Weight in a distant band can pull a mark far out, and the centre too.", "The shares of the highest filled and the lowest empty state are means over any states that are degenerate with them. Those within 0.3 eV can differ, since a flatter band nearby can outweigh that state.", "The rest of the states lies in shells that aren't named, such as most elements' outer s, or in no orbital, as between the atoms.", "These states are calculated without spin–orbit coupling, which would split Se 4p."], "caution": "The crystal's structure or ground state is in some doubt; see the notes after the results.", "values": {"filled_shells": {"Ga 4s": {"electrons_per_atom": 1.0, "centre_eV": -7.82, "lower_mark_eV": -14.1, "upper_mark_eV": -4.8}, "Ga 4p": {"electrons_per_atom": 1.7, "centre_eV": null, "lower_mark_eV": null, "upper_mark_eV": -2.3}, "Se 4p": {"electrons_per_atom": 4.4, "centre_eV": -3.21, "lower_mark_eV": -6.5, "upper_mark_eV": -1.2}}, "shares_within_0.3_eV_of_the_valence_band_top_percent": {"Se 4p": 96, "Ga 4p": 2, "the rest": 1}, "shares_within_0.3_eV_of_the_conduction_band_bottom_percent": {"Ga 4s": 44, "Se 4p": 34, "Ga 4p": 5, "the rest": 17}, "shares_of_the_highest_filled_state_percent": {"Se 4p": 98, "the rest": 1}, "shares_of_the_lowest_empty_state_percent": {"Ga 4s": 48, "Se 4p": 30, "Ga 4p": 4, "the rest": 18}}, "structure": {"cell": {"a": 3.834, "b": 11.57, "c": 5.556}, "sites": [["Ga", "4d", 0, 0.1599, 0], ["Se", "2a", 0, 0, 0.2563], ["Se", "4d", 0, 0.3412, 0.2237]], "relaxed_in": "r²SCAN+rVV10", "starting_structure": "a calculated one from the Materials Project"}, "ground_state": {"method": "r²SCAN+rVV10", "program": "our DFT code", "energy_above_hull_meV_per_atom": 7, "magnetic_order": "none"}, "notes_on_the_results": {"notes": ["Part of Ga 4p lies far down, among the s bands, which pull its lower mark down to −13.8 eV, and can pull its centre too, which comes out at −6.17 eV, so neither is given as a value.", "The remaining notes are on the crystal's structure and ground state.", "The crystal lies 7 meV per atom above another structure of this formula, a measured one (COD 2020137) in space group Cc.", "At its size, the gap in r²SCAN+rVV10 is typically 20 to 40% too narrow, by our tests, and can be under half the real one."]}, "run_times": {"this_property": ["Our DFT code, r²SCAN+rVV10 single point with density of states (5 atoms, 7×7×7 k-mesh, 15×15×15 k-mesh for the density of states): 24 s on 16 vCPUs (AMD EPYC)."]}}